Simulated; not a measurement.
{"property": "binding of a point defect to a dislocation", "host": "ZnO", "host_structure": "wurtzite", "dislocation": "threading screw (c-type) dislocation", "burgers_vector": "[0001], 5.21 Å long", "line": "[0001]", "form": "a bonding from a further search", "defect": "P in place of O", "series": ["Substitutes for O, and its vacancy, at the threading screw (c-type) dislocation in ZnO, by defect", "P in place of O at the dislocations of ZnO, by dislocation"], "definition": "The defect's energy in the perfect crystal less that at its best place found at the core, each over the same cell without it, so that a positive value means attraction. The defect is defined by the atoms added and removed, and may take any shape. The main value has the Fermi level at the middle of each method's own gap, and on each side the charge that HSE06 makes stable there, among those found. The cores' own bands keep their filling. The guest has left its site and is bonded to three or more O, as when it changes places with a neighbour, both at the core and in the perfect crystal. No start had the guest and that neighbour far apart, which may be lower still.", "cell": "A periodic cell of 672 atoms, 10.4 Å long along the line, has two straight dislocations of opposite sign. Each lies 19 Å from the nearest other, and the cell was strained to cancel its mean stress, except along the line. One dislocation takes the defect.", "method": "Plane-wave PAW DFT in our DFT code, at 0 K, with no vibrations or spin–orbit coupling. Every run has a cutoff of 330 eV (the middle of its fade, and below the program's default for many elements) and Gaussian smearing of 0.01 eV. r²SCAN relaxed the structures, at its own lattice. The values in HSE06 and a dielectric-dependent r²SCAN hybrid (23.0% exact exchange, which is 1/ε∞ in r²SCAN) are single points on those. Each supercell's energy follows our DFT code's search for lower electronic states, magnetic ones included. The reference is a perfect supercell of 672 atoms with the same length along the line. Forces are under 0.02 eV/Å, at the k-point (¼, ¼, ¼). Charged cells have Kumagai and Oba's correction, with r²SCAN's static permittivity (a mean of 9.1), and the two cells are aligned by the potential at the atoms farthest from the cores. A charge counts only where our own test finds its carriers bound to the defect, and not spread through the cell or along a core. A carrier that only a hybrid's own relaxation would trap is missed.", "search": "At the core the learned potential PET-MAD made 62 relaxations, from unlike sites and from random leaps. At each charge of the main search another learned potential relaxed 42 starts. DFT relaxed 56 structures: the lowest of those and some sites picked for their strain or bonding, and at other charges its own lowest and some with a bond opened, and some in which the guest had changed places with a neighbour, on selected bonds only. The perfect crystal was searched likewise, with 21 in DFT, some from such a change of places.", "known_errors": "This kind of calculation missed its small check against measurements. In Si, r²SCAN binds neutral O 44% and neutral B 90% more strongly than measured, and neutral Au 53% more weakly, though measurements average over sites. A weaker check of sites, mostly against images of nitride alloys, passed with 9 of 10: in eight cases in GaN, AlN and diamond (four from one experiment) r²SCAN puts the solute on the observed side of the core, as its size alone would, and in GaN it picks the dislocation that gathers more Al, but not the one that gathers more Mg. Binding energies in other hosts, and the charge levels, are unchecked. In 15 repeats, a cell with 1.8 times the atoms changed r²SCAN's binding by 0.025 eV (3%) on average, and by up to 0.08 eV (20%) for a charged dopant in GaAs. In 5, a longer line changed it by 0.016 eV (1%) on average. In 29 random cases, two searches from different seeds, one twice as wide and neither with exchanges of atoms, gave main values within 0.05 eV in 25. For a vacancy and an interstitial in SiC they differed by 0.6 and 0.7 eV (19 and 66%). In 6 cases the energy at some charge differed by over 0.1 eV, so the other charges and the levels are less sure. On 67 bindings in 14 semiconductors, r²SCAN in VASP differed by 0.024 eV (2%) on average, and at most by 0.18 eV (43%), for Cu in InP. That leaves out five in which VASP ended in another spin state, and those in which it gave no value. In 58 tests of r²SCAN, PBEsol and RPBE on small cells, these settings gave forces within 0.5% of those at 600 eV with the default cores.", "doubts": ["Some of these results are doubtful; see the notes after them."], "charge": {"at_the_core": 3, "in_the_perfect_crystal": 5}, "binding_energy_eV": {"r²SCAN": 6.1, "HSE06": 5.92, "dielectric-dependent r²SCAN hybrid": 6.17}, "agreement": "All find attraction. They span 0.25 eV, or 4% of their mean size.", "by_charge": {"+5": {"r²SCAN at the core": "4 O at 1.53–1.56 Å, 0.0 μB", "r²SCAN in the perfect crystal": "4 O at 1.55–1.59 Å, 0.0 μB", "binding_eV": {"r²SCAN": 5.18, "HSE06": 5.36}}, "+3": {"r²SCAN at the core": "3 O at 1.56–1.61 Å, 0.0 μB", "r²SCAN in the perfect crystal": "3 O at 1.60 Å, 0.0 μB", "binding_eV": {"r²SCAN": 5.92, "HSE06": 6.27}}, "+2": {"r²SCAN at the core": "2 O at 1.62–1.65 Å, 1.0 μB, and metastable, as freeing carriers to a band gains 0.47 eV", "r²SCAN in the perfect crystal": "not calculated"}, "+1": {"r²SCAN at the core": "2 O at 1.63–1.65 Å, 0.0 μB, and metastable, as freeing carriers to a band gains 0.26 eV", "r²SCAN in the perfect crystal": "4 Zn at 2.30–2.31 Å, 2.0 μB"}, "0": {"r²SCAN at the core": "6 Zn at 2.38–2.65 Å, 1.0 μB, and metastable, as freeing carriers to a band gains 1.79 eV", "r²SCAN in the perfect crystal": "4 Zn at 2.25–2.26 Å, 1.0 μB"}, "−1": {"r²SCAN at the core": "6 Zn at 2.39–2.53 Å, 0.0 μB, and metastable, as freeing carriers to a band gains 1.08 eV", "r²SCAN in the perfect crystal": "4 Zn at 2.21–2.23 Å, 0.0 μB"}}, "charge_levels": {"about": "Transitions between the charges that count, in eV above the perfect crystal's valence edge, so with no shallow, hydrogen-like ones. HSE06 has only the charges that r²SCAN makes stable, or nearly so, in or near its gap, at the core or in the crystal. The core's are given only within the window in which the clean core stays neutral, as judged by the clean array's bands and by opening or forming a bond to trap two carriers, with like trials of one. Here it's narrowed by a deeper trap, which separate runs found by relaxing a guest's charged form without the guest.", "r²SCAN": {"crystal's_gap": 1.26, "in_the_perfect_crystal": {"+5/+3": 0.54, "+3/0": 0.67, "0/−1": 0.94}, "window": [0.1, 1.17], "at_the_core": {"+5/+3": 0.17}, "binding_eV_with_the_Fermi_level_at_the_window's_ends": [5.18, 4.17]}, "HSE06": {"crystal's_gap": 2.54, "in_the_perfect_crystal": {"+5/+3": 1.45, "+3/0": 1.64, "0/−1": 1.76}, "window": [0.81, 2.42], "at_the_core": {"+5/+3": 0.99, "+3/+1": 2.35}, "binding_eV_with_the_Fermi_level_at_the_window's_ends": [5.36, 3.4]}}, "by_place": {"about": "r²SCAN's binding at each unlike place that it relaxed, with the charge −1 there and in the perfect crystal. It leaves out 6 where the defect didn't hold that charge or the other dislocation changed, which may be lower. Where the guest has left its site, x and y are its own, and the volume is that site's.", "columns": ["x from the core's middle (Å)", "y", "the clean site's volume (% over the crystal's)", "nearest atoms", "binding (eV)"], "rows": [[0.8, 1.4, 17.6, "6 Zn at 2.39–2.53 Å", 2.73], [-8.1, 9.3, 0.0, "4 Zn at 2.21–2.23 Å", 0.03, "between the dislocations"]]}, "structures_in_r²SCAN": {"about": "Of the main states. Atoms are given in Å from the guest, with z along the line, and at the core y normal to {1-100}. The crystal's nearest neighbours are 1.97 Å apart. A Löwdin charge depends on its basis, and suits only a comparison of the two places.", "clean_core": {"period_ang": 10.42, "in_10.42_ang_of_line": {"rings_of_3_4_5_or_7_atoms": {"4": 4}, "atoms_without_their_four_usual_neighbours": {"O bonded to 3 Zn": 2, "Zn bonded to 3 O": 2}}, "shortest_and_longest_bonds_ang": {"Zn–O": [1.87, 2.15]}, "least_and_greatest_bond_angle_deg": [79, 162]}, "at_the_core": {"ang_from_the_core's_middle": 1.3, "clean_site's_Voronoi_volume_percent_over_the_crystal's": -3.3, "clean_site's_neighbours": {"Zn": 4}, "electron's_potential_energy_at_the_clean_site_over_the_far_atoms'_eV": -0.05, "nearest_atoms": "3 O at 1.56–1.61 Å", "ang_off_its_site": 2.43, "host_atoms_that_moved_over_0.3_bonds": 7, "Lowdin_charge_e": 1.28, "moment_added_to_the_cell_muB": 0.0, "charge_correction_eV": 0.46, "shape": "The guest has left its site and is bonded to O, as when it changes places with a neighbour. The clean site is the one that it has left.", "atoms": ["P 0.00 0.00 0.00", "O 1.15 -0.80 0.68", "O -1.38 -0.79 0.03", "O 0.30 -0.20 -1.57", "Zn 0.20 2.09 1.07", "Zn 2.24 -1.02 -1.17", "Zn -1.57 -0.65 -2.39", "Zn -3.10 0.47 -0.17", "Zn -1.44 -2.79 0.68", "O 0.27 2.34 -2.40", "Zn -1.88 -0.78 2.74", "Zn 1.72 -2.57 1.46", "O 1.71 3.05 0.09", "O -1.43 3.12 0.83", "Zn -1.20 3.11 -1.19"]}, "in_the_perfect_crystal": {"nearest_atoms": "4 O at 1.55–1.59 Å", "ang_off_its_site": 2.76, "host_atoms_that_moved_over_0.3_bonds": 5, "Lowdin_charge_e": 2.09, "moment_added_to_the_cell_muB": 0.0, "charge_correction_eV": 1.24, "shape": "The guest has left its site and is bonded to O, as when it changes places with a neighbour.", "atoms": ["P 0.00 0.00 0.00", "O -1.33 0.74 0.29", "O -0.03 -1.52 0.29", "O 1.20 0.69 0.70", "O 0.16 0.09 -1.57", "Zn -1.81 1.08 -1.89", "Zn 0.03 -2.11 -1.89", "Zn 1.01 0.58 2.85", "Zn 1.81 1.04 -2.30", "Zn -1.75 -2.86 0.97", "Zn -3.36 -0.08 0.97", "Zn 1.75 -2.87 0.99", "Zn -1.61 2.96 0.99"]}}, "notes_on_the_results": {"doubts": ["A point charge fits the far atoms' potentials poorly in the perfect crystal (a scatter of 0.05 V), so the correction is unsure.", "Atoms over two bonds from the defect moved by up to 4.3 Å, so the core has shifted or been rebuilt, or the guest has driven an atom off, and the value holds for one defect in each 10 Å of line."]}, "run_times": ["r²SCAN relaxation of the host alone in the dipole's cell, with a search for lower electronic states, in our DFT code (672 atoms): 1,068 s on 32 vCPUs (AMD EPYC).", "a search of a defect's sites and shapes, with the learned potential PET-MAD, 2 runs (672 atoms): 366 to 567 s each on 16 vCPUs (Intel Xeon).", "r²SCAN relaxation of the defect in the dipole's cell, with a search for lower electronic states, in our DFT code, 56 runs (672 atoms): 40 to 589 s each on one H100.", "relaxations with a learned potential, and not DFT, 11 runs (672 atoms): 5 to 26 s each on one shared H100.", "r²SCAN relaxation of the host after the guest has left, in the dipole's cell, with a search for lower electronic states, in our DFT code, 12 runs (672 atoms): 42 to 96 s each on one H100.", "HSE06 single point of the defect in the dipole's cell, with a search for lower electronic states, in our DFT code, 4 runs (672 atoms): 87 to 91 s each on one H100.", "HSE06 single point of the host alone in the dipole's cell, with a search for lower electronic states, in our DFT code (672 atoms): 81 s on one H200.", "r²SCAN relaxation of carriers that the clean core traps, in the dipole's cell, with a search for lower electronic states, in our DFT code, 2 runs (672 atoms): 901 to 4,729 s each on 32 vCPUs (AMD EPYC).", "r²SCAN relaxation of carriers that the clean core traps, in the dipole's cell, with a search for lower electronic states, in our DFT code, 7 runs (672 atoms): 38 to 135 s each on one H100.", "HSE06 single point of carriers that the clean core traps, in the dipole's cell, with a search for lower electronic states, in our DFT code (672 atoms): 85 s on one H100.", "dielectric-dependent r²SCAN hybrid single point of the defect in the dipole's cell, with a search for lower electronic states, in our DFT code (672 atoms): 114 s on one H100.", "dielectric-dependent r²SCAN hybrid single point of the host alone in the dipole's cell, with a search for lower electronic states, in our DFT code (672 atoms): 113 s on one H100.", "r²SCAN relaxation of the host alone in the perfect supercell, with a search for lower electronic states, in our DFT code (672 atoms): 620 s on 32 vCPUs (AMD EPYC).", "r²SCAN relaxation of the defect in the perfect supercell, with a search for lower electronic states, in our DFT code, 21 runs (672 atoms): 39 to 329 s each on one H100.", "HSE06 single point of the defect in the perfect supercell, with a search for lower electronic states, in our DFT code, 4 runs (672 atoms): 85 to 142 s each on one H100.", "HSE06 single point of the host alone in the perfect supercell, with a search for lower electronic states, in our DFT code (672 atoms): 86 s on one H200.", "dielectric-dependent r²SCAN hybrid single point of the defect in the perfect supercell, with a search for lower electronic states, in our DFT code (672 atoms): 115 s on one H100.", "dielectric-dependent r²SCAN hybrid single point of the host alone in the perfect supercell, with a search for lower electronic states, in our DFT code (672 atoms): 106 s on one H200."]}